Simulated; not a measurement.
{"formula": "InVO4", "space_group": "Cmcm", "property": "band gap", "method": {"name": "HSE06, without phonons or spin–orbit coupling, but for the values that name the coupling", "program": "dft", "known_error": "In our tests on 35 oxides of early transition metals to which it gave over 4 eV, HSE06's gap was always wider than the measured one, mostly an edge of absorption, by 1.0 eV on average."}, "notes": ["Coordinates of k are in the reciprocal axes of the conventional cell."], "structure": {"cell": {"a": 5.745, "b": 8.523, "c": 6.645}, "sites": [["In", "4a", 0, 0, 0], ["V", "4c", 0, 0.3599, 0.25], ["O", "8f", 0, 0.248, 0.0458], ["O", "8g", 0.2431, 0.9752, 0.25]], "relaxed_in": "r²SCAN", "starting_structure": "a measured one from the Crystallography Open Database"}, "values": {"band_gap_eV": 4.71, "gap_type": "direct", "valence_top_at": "zone-boundary point k = (0, 1, 0)", "conduction_bottom_at": "zone-boundary point k = (0, 1, 0)", "least_direct_gap_eV": 4.71, "band_gap_with_spin_orbit_eV": 4.71}, "ground_state": {"method": "r²SCAN", "program": "dft", "energy_above_hull_meV_per_atom": 0, "band_gap_eV": 3.6, "magnetic_order": "none"}, "notes_on_the_results": {"notes": ["Spin–orbit coupling doesn't change the gap in r²SCAN on this structure, and so is taken not to change HSE06's."]}, "run_times": {"this_property": ["HSE06 single point with band energies (12 atoms, 45 k-points, bands at 1 k-point): 24 s on 16 vCPUs (Intel Xeon).", "r²SCAN+SOC single point with band energies (12 atoms, 60 k-points, with a search for the band edges): 61 s on 16 vCPUs (Intel Xeon).", "Together these used 23 vCPU-minutes.", "Of these, the runs added for a study of the band edges with spin–orbit coupling used 16 vCPU-minutes."]}}